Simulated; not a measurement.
{"formula": "AgAlS2", "space_group": "R-3m", "property": "relaxed structure and formation energy", "method": {"name": "r²SCAN", "program": "dft", "known_error": "On compounds other than oxides and halides in our tests, it missed measured formation enthalpies by 0.06 eV per atom and volumes by 1.6% on average. Its competing phases and elements may have used any of our builds. Put on one zero, their energies agreed within 0.13 meV per atom in nine of ten, but about one magnetic run in fifty ended in another state."}, "notes": ["A learned potential took the relaxation's first steps, and DFT finished it. No distortion of lower symmetry was looked for, except any that an order of spins or orbitals brings, so the crystal may be unstable against one.", "The hull is built from a list of measured and predicted phases of these elements, in the same method. Most of those were relaxed by a learned potential and then loosely by DFT, which in a few left the potential's cell as it was.", "In our tests the cohesive energies of 22 transition metals missed by 0.4 eV per atom on average, and a compound carries its elements' errors in proportion.", "The formation energy is relative to fcc Ag, fcc Al and orthorhombic S₈.", "r²SCAN puts Cu's and Ag's filled d levels too high, so such a compound's gap is typically 0.6 to 1.1 eV too narrow, and can close."], "values": {"formation_energy_eV_per_atom": -0.855, "energy_above_hull_meV_per_atom": 57, "cohesive_energy_eV_per_atom": 3.95, "band_gap_eV": 2.16, "gap_is_direct": false, "least_direct_gap_eV": 2.57, "density_g_per_cm3": 4.2, "volume_Å3_per_atom": 19.66, "magnetic_order": "none", "dimensions_of_bonding": 3, "is_polar": false, "nearest_neighbours_Å": {"Ag–S": 2.36, "Al–S": 2.41}, "neighbours": {"Ag": "2 S at 2.36 Å (180° apart)", "Al": "6 S at 2.41 Å [AlS₆ octahedron, angles 86 to 94°]", "S": "1 Ag at 2.36 Å and 3 Al at 2.41 Å"}, "shortest_distances_of_other_pairs_Å": {"Ag–Ag": 3.53, "Al–Al": 3.53}, "lowest_mixture_of_other_formulas": [{"formula": "Al2S3", "space_group": "I4_1/amd", "share_of_atoms": 0.556, "formation_energy_eV_per_atom": -1.244, "structure_is_from": "the Materials Project"}, {"formula": "Ag9AlS6", "space_group": "P1", "share_of_atoms": 0.444, "formation_energy_eV_per_atom": -0.32, "structure_is_from": "Alexandria"}], "energy_above_that_mixture_meV_per_atom": -22}, "measured": ["Measured on AgAlS2 (chalcopyrite, I-42d): band gap 3.13 eV.", "Measured on AgAlS2 (I-42d): band gap 3.19 eV (the energy of the direct band-edge exciton, at 300 K, by thermoreflectance spectroscopy, on a single crystal).", "Measured on AgAlS2 (I-42d): band gap 3.13 eV (single crystal, room-temperature gap).", "Measured on AgAlS2 (chalcopyrite, I-42d): density 3.94 g/cm³.", "Measured on AlAgS2 (P3m1): volume 18.14 Å³/atom (diffraction)."], "structure": {"cell": {"a": 3.53, "c": 21.859}, "sites": [["Ag", "3a", 0, 0, 0], ["Al", "3b", 0, 0, 0.5], ["S", "6c", 0, 0, 0.108]], "relaxed_in": "r²SCAN", "before_relaxation": {"source": "a calculated one from the Alexandria database", "space_group": "R-3m", "cell": {"a": 3.554, "c": 21.975}, "sites": [["Ag", "3a", 0, 0, 0], ["Al", "3b", 0, 0, 0.5], ["S", "6c", 0, 0, 0.1082]]}}, "notes_on_the_results": {"notes": ["Through its 6 S, Al shares edges with 6 Al. That count leaves out Ag.", "The crystal lies 57 meV per atom above another structure of this formula, a measured one (COD 1509153) in space group I-42d. That structure has a formation energy of −0.913 eV per atom and 21.3 Å³ per atom, and is listed with 8 atoms in its primitive cell. On its own mesh of k-points, that structure's gap is 2.5 eV in r²SCAN.", "No moments survive from a start with parallel spins.", "The band gap is indirect, from a point near k = (0, 0.12, 1.17) to the zone-boundary point k = (0.5, 0, 0.5). The least direct gap lies at a point near k = (0, 0.04, 0.07). Here k is in the reciprocal axes of the conventional cell."]}, "run_times": {"relaxation_and_ground_state": ["The learned potential PET-MAD, first guess at the structure, which DFT may not use (4 atoms): 9 s on 4 vCPUs (AMD EPYC).", "r²SCAN single point, 2 runs (4 atoms): 7 s (196 k-points, spin-polarised) and 7 s (578 k-points) on 4 vCPUs (AMD EPYC).", "r²SCAN relaxation (4 atoms, 196 k-points, 5 steps): 8 s on 4 vCPUs (AMD EPYC).", "r²SCAN single point with band energies, 5 runs (4 atoms, 196 k-points): from 5 s (bands at 32 k-points) to 7 s (bands at 95 k-points) on 4 vCPUs (AMD EPYC), summing to 27 s.", "Together these used 3.9 vCPU-minutes."]}}